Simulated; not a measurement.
{"series": "Pairs of H in oxygen vacancies in amorphous In–Zn oxide (In:Zn = 1:3)", "what_changes": "the site, named by the metals about the O that was taken out", "about": "These values are gathered from the members' own records, and the series may have further members that aren't given here. A pair of members is compared in the methods that have both. The methods disagree on it if two put it in opposite orders, each by more than any stated margin, and it's otherwise too close to tell if one is within that margin. Signs are counted likewise. A percentage is null where the mean size is within the margin. Agreement between methods doesn't show that they're right.", "quantities": [{"quantity": "the level (+2/0) from the conduction edge, in eV", "methods_and_checks": ["Plane-wave PAW DFT, in periodic amorphous cells of about 72 metal atoms that a learned potential quenched and r²SCAN relaxed. r²SCAN found the structures, and the hybrids are single points there. DD-PBE0 has 1/ε∞ of exact exchange, and HISS is a double range-separated hybrid. \"HSE06, relaxed\" is no single point, but has each structure converged again in HSE06. At each charge DFT relaxed starting structures about the site, and for a full shell that stayed there a learned potential proposed more. The lowest form at the site was taken, which needn't be the lowest in the cell. Where hops were searched, it then settled, step by step, into any lower minimum that it reaches with its electrons kept, either over less than 0.2 eV or, if that minimum is no hop away, by a way no higher than its lowest hop. Values are for the settled form unless they say otherwise. At charge 0 only forms with both H on metals were searched, and others may lie lower. At +2, which was searched less widely, the pair is H₂, or one H on metal with a hydroxyl near it. A formation energy has the Fermi level at the conduction edge, counts O from ½O₂ and H from ½H₂ at rest, and has Kumagai and Oba's correction for a charge's images. A level (q/q′) is the Fermi level at which those charges tie. Levels are counted from the same method's conduction edge in the perfect cell, with its atoms at rest, so a negative one is in the gap and a positive one in the band. A site that has no such form, as one that traps nothing, has no value. From each method's conduction edge, 29 levels lay on average 0.57 eV higher in r²SCAN than in the RPA with G₀W₀'s edge, and 0.40 higher in HSE06 (19 and 14% of G₀W₀'s gap). DD-PBE0's and HISS's differed from the RPA's by 2 and 5% of it (root mean squares), though their gaps are 17% wider. In a larger sample r²SCAN's offset from the RPA was about 60% greater in Ga₂O₃ than in In-rich films, and HSE06's 35% (from seven and eight levels), so both probably understate a fall in levels with Ga. Shallow forms may ionise in a larger cell, and are commonest in films with little Ga. We found no measured thermodynamic level or formation energy of this defect in an amorphous film, so those and their trends with composition are unchecked. HSE06's gap of amorphous InGaZnO₄ is 21% under measured ones, and DD-PBE0's and HISS's are 8 to 9% over."], "members": [{"member": "cell 1, site 129 (In3Zn)", "r²SCAN": 1.14, "HSE06": 0.99, "DD-PBE0": 0.68, "HISS": 0.68, "HSE06, relaxed": 0.96}, {"member": "cell 2, site 141 (InZn3)", "r²SCAN": 0.81, "HSE06": 0.65, "DD-PBE0": 0.34, "HISS": 0.33, "HSE06, relaxed": 0.63}, {"member": "cell 3, site 77 (In2Zn2)", "r²SCAN": 0.66, "HSE06": 0.53, "DD-PBE0": 0.22, "HISS": 0.23, "HSE06, relaxed": 0.51}, {"member": "cell 4, site 100 (InZn3)", "r²SCAN": 0.87, "HSE06": 0.7, "DD-PBE0": 0.39, "HISS": 0.3, "HSE06, relaxed": 0.68}, {"member": "cell 5, site 138 (In3Zn)", "r²SCAN": 1.24, "HSE06": 1.04, "DD-PBE0": 0.73, "HISS": 0.68, "HSE06, relaxed": 1.01}, {"member": "cell 6, site 104 (Zn4)", "note": "Its defect led to a lower form of the cell.", "r²SCAN": 0.95, "HSE06": 0.82, "DD-PBE0": 0.51, "HISS": 0.49, "HSE06, relaxed": 0.8}, {"member": "cell 7, site 131 (InZn3)", "r²SCAN": 1.05, "HSE06": 0.89, "DD-PBE0": 0.58, "HISS": 0.57, "HSE06, relaxed": 0.86}], "agreement": {"margin": 0.05, "all methods": {"on_each_member's_sign": {"agree": 7, "disagree": 0}, "on_each_pair's_order": {"agree": 19, "disagree": 0, "too_close_to_tell": 2}}, "HSE06 against r²SCAN": {"on_each_member's_sign": {"agree": 7, "disagree": 0}, "on_each_pair's_order": {"agree": 19, "disagree": 0, "too_close_to_tell": 2}, "mean_difference": -0.157, "mean_absolute_difference_as_percent_of_the_mean_size": 16.4, "mean_absolute_difference_in_changes_between_members_as_percent_of_their_mean_size": 11.6}, "DD-PBE0 against r²SCAN": {"on_each_member's_sign": {"agree": 7, "disagree": 0}, "on_each_pair's_order": {"agree": 19, "disagree": 0, "too_close_to_tell": 2}, "mean_difference": -0.467, "mean_absolute_difference_as_percent_of_the_mean_size": 48.7, "mean_absolute_difference_in_changes_between_members_as_percent_of_their_mean_size": 11.6}, "HISS against r²SCAN": {"on_each_member's_sign": {"agree": 7, "disagree": 0}, "on_each_pair's_order": {"agree": 19, "disagree": 0, "too_close_to_tell": 2}, "mean_difference": -0.491, "mean_absolute_difference_as_percent_of_the_mean_size": 51.2, "mean_absolute_difference_in_changes_between_members_as_percent_of_their_mean_size": 24.8}, "HSE06, relaxed against r²SCAN": {"on_each_member's_sign": {"agree": 7, "disagree": 0}, "on_each_pair's_order": {"agree": 19, "disagree": 0, "too_close_to_tell": 2}, "mean_difference": -0.181, "mean_absolute_difference_as_percent_of_the_mean_size": 18.9, "mean_absolute_difference_in_changes_between_members_as_percent_of_their_mean_size": 12.8}}}, {"quantity": "the level (+2/0) from the conduction edge once each charge has made the most downhill of its lowest few hops, if any, in eV", "methods_and_checks": ["Plane-wave PAW DFT, in periodic amorphous cells of about 72 metal atoms that a learned potential quenched and r²SCAN relaxed. r²SCAN found the structures, and the hybrids are single points there. DD-PBE0 has 1/ε∞ of exact exchange, and HISS is a double range-separated hybrid. \"HSE06, relaxed\" is no single point, but has each structure converged again in HSE06. At each charge DFT relaxed starting structures about the site, and for a full shell that stayed there a learned potential proposed more. The lowest form at the site was taken, which needn't be the lowest in the cell. Where hops were searched, it then settled, step by step, into any lower minimum that it reaches with its electrons kept, either over less than 0.2 eV or, if that minimum is no hop away, by a way no higher than its lowest hop. Values are for the settled form unless they say otherwise. At charge 0 only forms with both H on metals were searched, and others may lie lower. At +2, which was searched less widely, the pair is H₂, or one H on metal with a hydroxyl near it. A formation energy has the Fermi level at the conduction edge, counts O from ½O₂ and H from ½H₂ at rest, and has Kumagai and Oba's correction for a charge's images. A level (q/q′) is the Fermi level at which those charges tie. Levels are counted from the same method's conduction edge in the perfect cell, with its atoms at rest, so a negative one is in the gap and a positive one in the band. A site that has no such form, as one that traps nothing, has no value. From each method's conduction edge, 29 levels lay on average 0.57 eV higher in r²SCAN than in the RPA with G₀W₀'s edge, and 0.40 higher in HSE06 (19 and 14% of G₀W₀'s gap). DD-PBE0's and HISS's differed from the RPA's by 2 and 5% of it (root mean squares), though their gaps are 17% wider. In a larger sample r²SCAN's offset from the RPA was about 60% greater in Ga₂O₃ than in In-rich films, and HSE06's 35% (from seven and eight levels), so both probably understate a fall in levels with Ga. Shallow forms may ionise in a larger cell, and are commonest in films with little Ga. We found no measured thermodynamic level or formation energy of this defect in an amorphous film, so those and their trends with composition are unchecked. HSE06's gap of amorphous InGaZnO₄ is 21% under measured ones, and DD-PBE0's and HISS's are 8 to 9% over."], "members": [{"member": "cell 1, site 129 (In3Zn)", "r²SCAN": 0.91, "HSE06": 0.75, "DD-PBE0": 0.44, "HISS": 0.38, "HSE06, relaxed": 0.72}, {"member": "cell 2, site 141 (InZn3)", "r²SCAN": 0.81, "HSE06": 0.65, "DD-PBE0": 0.34, "HISS": 0.33, "HSE06, relaxed": 0.63}, {"member": "cell 3, site 77 (In2Zn2)", "r²SCAN": 0.66, "HSE06": 0.53, "DD-PBE0": 0.22, "HISS": 0.23, "HSE06, relaxed": 0.51}, {"member": "cell 4, site 100 (InZn3)", "r²SCAN": 0.87, "HSE06": 0.7, "DD-PBE0": 0.39, "HISS": 0.3, "HSE06, relaxed": 0.68}, {"member": "cell 5, site 138 (In3Zn)", "r²SCAN": 1.01, "HSE06": 0.78, "DD-PBE0": 0.47, "HISS": 0.45, "HSE06, relaxed": 0.75}, {"member": "cell 6, site 104 (Zn4)", "note": "Its defect led to a lower form of the cell.", "r²SCAN": 0.95, "HSE06": 0.82, "DD-PBE0": 0.51, "HISS": 0.49, "HSE06, relaxed": 0.8}, {"member": "cell 7, site 131 (InZn3)", "r²SCAN": 0.98, "HSE06": 0.84, "DD-PBE0": 0.53, "HISS": 0.5, "HSE06, relaxed": 0.82}], "agreement": {"margin": 0.05, "all methods": {"on_each_member's_sign": {"agree": 7, "disagree": 0}, "on_each_pair's_order": {"agree": 13, "disagree": 0, "too_close_to_tell": 8}}, "HSE06 against r²SCAN": {"on_each_member's_sign": {"agree": 7, "disagree": 0}, "on_each_pair's_order": {"agree": 14, "disagree": 0, "too_close_to_tell": 7}, "mean_difference": -0.16, "mean_absolute_difference_as_percent_of_the_mean_size": 18.1, "mean_absolute_difference_in_changes_between_members_as_percent_of_their_mean_size": 27.2}, "DD-PBE0 against r²SCAN": {"on_each_member's_sign": {"agree": 7, "disagree": 0}, "on_each_pair's_order": {"agree": 14, "disagree": 0, "too_close_to_tell": 7}, "mean_difference": -0.47, "mean_absolute_difference_as_percent_of_the_mean_size": 53.2, "mean_absolute_difference_in_changes_between_members_as_percent_of_their_mean_size": 27.2}, "HISS against r²SCAN": {"on_each_member's_sign": {"agree": 7, "disagree": 0}, "on_each_pair's_order": {"agree": 14, "disagree": 0, "too_close_to_tell": 7}, "mean_difference": -0.501, "mean_absolute_difference_as_percent_of_the_mean_size": 56.7, "mean_absolute_difference_in_changes_between_members_as_percent_of_their_mean_size": 45.6}, "HSE06, relaxed against r²SCAN": {"on_each_member's_sign": {"agree": 7, "disagree": 0}, "on_each_pair's_order": {"agree": 14, "disagree": 0, "too_close_to_tell": 7}, "mean_difference": -0.183, "mean_absolute_difference_as_percent_of_the_mean_size": 20.7, "mean_absolute_difference_in_changes_between_members_as_percent_of_their_mean_size": 29.9}}}, {"quantity": "the formation energy at charge +2, in eV", "methods_and_checks": ["Plane-wave PAW DFT, in periodic amorphous cells of about 72 metal atoms that a learned potential quenched and r²SCAN relaxed. r²SCAN found the structures, and the hybrids are single points there. DD-PBE0 has 1/ε∞ of exact exchange, and HISS is a double range-separated hybrid. \"HSE06, relaxed\" is no single point, but has each structure converged again in HSE06. At each charge DFT relaxed starting structures about the site, and for a full shell that stayed there a learned potential proposed more. The lowest form at the site was taken, which needn't be the lowest in the cell. Where hops were searched, it then settled, step by step, into any lower minimum that it reaches with its electrons kept, either over less than 0.2 eV or, if that minimum is no hop away, by a way no higher than its lowest hop. Values are for the settled form unless they say otherwise. At charge 0 only forms with both H on metals were searched, and others may lie lower. At +2, which was searched less widely, the pair is H₂, or one H on metal with a hydroxyl near it. A formation energy has the Fermi level at the conduction edge, counts O from ½O₂ and H from ½H₂ at rest, and has Kumagai and Oba's correction for a charge's images. A level (q/q′) is the Fermi level at which those charges tie. Levels are counted from the same method's conduction edge in the perfect cell, with its atoms at rest, so a negative one is in the gap and a positive one in the band. A site that has no such form, as one that traps nothing, has no value. From each method's conduction edge, 29 levels lay on average 0.57 eV higher in r²SCAN than in the RPA with G₀W₀'s edge, and 0.40 higher in HSE06 (19 and 14% of G₀W₀'s gap). DD-PBE0's and HISS's differed from the RPA's by 2 and 5% of it (root mean squares), though their gaps are 17% wider. In a larger sample r²SCAN's offset from the RPA was about 60% greater in Ga₂O₃ than in In-rich films, and HSE06's 35% (from seven and eight levels), so both probably understate a fall in levels with Ga. Shallow forms may ionise in a larger cell, and are commonest in films with little Ga. We found no measured thermodynamic level or formation energy of this defect in an amorphous film, so those and their trends with composition are unchecked. HSE06's gap of amorphous InGaZnO₄ is 21% under measured ones, and DD-PBE0's and HISS's are 8 to 9% over."], "members": [{"member": "cell 1, site 129 (In3Zn)", "r²SCAN": 1.88, "HSE06": 2.02, "DD-PBE0": 2.64, "HISS": 2.91, "HSE06, relaxed": 2.07}, {"member": "cell 2, site 141 (InZn3)", "r²SCAN": 2.59, "HSE06": 2.81, "DD-PBE0": 3.44, "HISS": 3.67, "HSE06, relaxed": 2.85}, {"member": "cell 3, site 77 (In2Zn2)", "r²SCAN": 2.03, "HSE06": 2.21, "DD-PBE0": 2.83, "HISS": 3.02, "HSE06, relaxed": 2.25}, {"member": "cell 4, site 100 (InZn3)", "r²SCAN": 2.13, "HSE06": 2.35, "DD-PBE0": 2.97, "HISS": 3.27, "HSE06, relaxed": 2.38}, {"member": "cell 5, site 138 (In3Zn)", "r²SCAN": 1.28, "HSE06": 1.68, "DD-PBE0": 2.29, "HISS": 2.68, "HSE06, relaxed": 1.72}, {"member": "cell 6, site 104 (Zn4)", "note": "Its defect led to a lower form of the cell.", "r²SCAN": 1.85, "HSE06": 2.08, "DD-PBE0": 2.71, "HISS": 3.05, "HSE06, relaxed": 2.12}, {"member": "cell 7, site 131 (InZn3)", "r²SCAN": 1.54, "HSE06": 1.68, "DD-PBE0": 2.3, "HISS": 2.44, "HSE06, relaxed": 1.74}], "agreement": {"margin": 0.05, "all methods": {"on_each_member's_sign": {"agree": 7, "disagree": 0}, "on_each_pair's_order": {"agree": 18, "disagree": 1, "too_close_to_tell": 2}}, "HSE06 against r²SCAN": {"on_each_member's_sign": {"agree": 7, "disagree": 0}, "on_each_pair's_order": {"agree": 19, "disagree": 0, "too_close_to_tell": 2}, "mean_difference": 0.219, "mean_absolute_difference_as_percent_of_the_mean_size": 11.5, "mean_absolute_difference_in_changes_between_members_as_percent_of_their_mean_size": 18.9}, "DD-PBE0 against r²SCAN": {"on_each_member's_sign": {"agree": 7, "disagree": 0}, "on_each_pair's_order": {"agree": 19, "disagree": 0, "too_close_to_tell": 2}, "mean_difference": 0.84, "mean_absolute_difference_as_percent_of_the_mean_size": 44.2, "mean_absolute_difference_in_changes_between_members_as_percent_of_their_mean_size": 18.9}, "HISS against r²SCAN": {"on_each_member's_sign": {"agree": 7, "disagree": 0}, "on_each_pair's_order": {"agree": 18, "disagree": 1, "too_close_to_tell": 2}, "mean_difference": 1.11, "mean_absolute_difference_as_percent_of_the_mean_size": 58.2, "mean_absolute_difference_in_changes_between_members_as_percent_of_their_mean_size": 38.4}, "HSE06, relaxed against r²SCAN": {"on_each_member's_sign": {"agree": 7, "disagree": 0}, "on_each_pair's_order": {"agree": 19, "disagree": 0, "too_close_to_tell": 2}, "mean_difference": 0.261, "mean_absolute_difference_as_percent_of_the_mean_size": 13.8, "mean_absolute_difference_in_changes_between_members_as_percent_of_their_mean_size": 17.6}}}, {"quantity": "the formation energy at charge 0, in eV", "methods_and_checks": ["Plane-wave PAW DFT, in periodic amorphous cells of about 72 metal atoms that a learned potential quenched and r²SCAN relaxed. r²SCAN found the structures, and the hybrids are single points there. DD-PBE0 has 1/ε∞ of exact exchange, and HISS is a double range-separated hybrid. \"HSE06, relaxed\" is no single point, but has each structure converged again in HSE06. At each charge DFT relaxed starting structures about the site, and for a full shell that stayed there a learned potential proposed more. The lowest form at the site was taken, which needn't be the lowest in the cell. Where hops were searched, it then settled, step by step, into any lower minimum that it reaches with its electrons kept, either over less than 0.2 eV or, if that minimum is no hop away, by a way no higher than its lowest hop. Values are for the settled form unless they say otherwise. At charge 0 only forms with both H on metals were searched, and others may lie lower. At +2, which was searched less widely, the pair is H₂, or one H on metal with a hydroxyl near it. A formation energy has the Fermi level at the conduction edge, counts O from ½O₂ and H from ½H₂ at rest, and has Kumagai and Oba's correction for a charge's images. A level (q/q′) is the Fermi level at which those charges tie. Levels are counted from the same method's conduction edge in the perfect cell, with its atoms at rest, so a negative one is in the gap and a positive one in the band. A site that has no such form, as one that traps nothing, has no value. From each method's conduction edge, 29 levels lay on average 0.57 eV higher in r²SCAN than in the RPA with G₀W₀'s edge, and 0.40 higher in HSE06 (19 and 14% of G₀W₀'s gap). DD-PBE0's and HISS's differed from the RPA's by 2 and 5% of it (root mean squares), though their gaps are 17% wider. In a larger sample r²SCAN's offset from the RPA was about 60% greater in Ga₂O₃ than in In-rich films, and HSE06's 35% (from seven and eight levels), so both probably understate a fall in levels with Ga. Shallow forms may ionise in a larger cell, and are commonest in films with little Ga. We found no measured thermodynamic level or formation energy of this defect in an amorphous film, so those and their trends with composition are unchecked. HSE06's gap of amorphous InGaZnO₄ is 21% under measured ones, and DD-PBE0's and HISS's are 8 to 9% over."], "members": [{"member": "cell 1, site 129 (In3Zn)", "r²SCAN": 4.15, "HSE06": 3.99, "DD-PBE0": 4.0, "HISS": 4.27, "HSE06, relaxed": 3.99}, {"member": "cell 2, site 141 (InZn3)", "r²SCAN": 4.2, "HSE06": 4.11, "DD-PBE0": 4.11, "HISS": 4.32, "HSE06, relaxed": 4.1}, {"member": "cell 3, site 77 (In2Zn2)", "r²SCAN": 3.36, "HSE06": 3.27, "DD-PBE0": 3.27, "HISS": 3.48, "HSE06, relaxed": 3.28}, {"member": "cell 4, site 100 (InZn3)", "r²SCAN": 3.87, "HSE06": 3.75, "DD-PBE0": 3.75, "HISS": 3.86, "HSE06, relaxed": 3.75}, {"member": "cell 5, site 138 (In3Zn)", "r²SCAN": 3.77, "HSE06": 3.76, "DD-PBE0": 3.76, "HISS": 4.04, "HSE06, relaxed": 3.75}, {"member": "cell 6, site 104 (Zn4)", "note": "Its defect led to a lower form of the cell.", "r²SCAN": 3.76, "HSE06": 3.72, "DD-PBE0": 3.72, "HISS": 4.02, "HSE06, relaxed": 3.71}, {"member": "cell 7, site 131 (InZn3)", "r²SCAN": 3.63, "HSE06": 3.47, "DD-PBE0": 3.46, "HISS": 3.58, "HSE06, relaxed": 3.46}], "agreement": {"margin": 0.05, "all methods": {"on_each_member's_sign": {"agree": 7, "disagree": 0}, "on_each_pair's_order": {"agree": 17, "disagree": 2, "too_close_to_tell": 2}}, "HSE06 against r²SCAN": {"on_each_member's_sign": {"agree": 7, "disagree": 0}, "on_each_pair's_order": {"agree": 17, "disagree": 0, "too_close_to_tell": 4}, "mean_difference": -0.0957, "mean_absolute_difference_as_percent_of_the_mean_size": 2.5, "mean_absolute_difference_in_changes_between_members_as_percent_of_their_mean_size": 19.6}, "DD-PBE0 against r²SCAN": {"on_each_member's_sign": {"agree": 7, "disagree": 0}, "on_each_pair's_order": {"agree": 17, "disagree": 0, "too_close_to_tell": 4}, "mean_difference": -0.0957, "mean_absolute_difference_as_percent_of_the_mean_size": 2.5, "mean_absolute_difference_in_changes_between_members_as_percent_of_their_mean_size": 19.9}, "HISS against r²SCAN": {"on_each_member's_sign": {"agree": 7, "disagree": 0}, "on_each_pair's_order": {"agree": 17, "disagree": 2, "too_close_to_tell": 2}, "mean_difference": 0.119, "mean_absolute_difference_as_percent_of_the_mean_size": 3.6, "mean_absolute_difference_in_changes_between_members_as_percent_of_their_mean_size": 40.9}, "HSE06, relaxed against r²SCAN": {"on_each_member's_sign": {"agree": 7, "disagree": 0}, "on_each_pair's_order": {"agree": 17, "disagree": 0, "too_close_to_tell": 4}, "mean_difference": -0.1, "mean_absolute_difference_as_percent_of_the_mean_size": 2.6, "mean_absolute_difference_in_changes_between_members_as_percent_of_their_mean_size": 19.3}}}, {"quantity": "the energy of filling the same site's vacancy from H₂, from charge 0 to 0, for each H and with electrons at the conduction edge, in eV", "methods_and_checks": ["Plane-wave PAW DFT, in periodic amorphous cells of about 72 metal atoms that a learned potential quenched and r²SCAN relaxed. r²SCAN found the structures, and the hybrids are single points there. DD-PBE0 has 1/ε∞ of exact exchange, and HISS is a double range-separated hybrid. \"HSE06, relaxed\" is no single point, but has each structure converged again in HSE06. At each charge DFT relaxed starting structures about the site, and for a full shell that stayed there a learned potential proposed more. The lowest form at the site was taken, which needn't be the lowest in the cell. Where hops were searched, it then settled, step by step, into any lower minimum that it reaches with its electrons kept, either over less than 0.2 eV or, if that minimum is no hop away, by a way no higher than its lowest hop. Values are for the settled form unless they say otherwise. At charge 0 only forms with both H on metals were searched, and others may lie lower. At +2, which was searched less widely, the pair is H₂, or one H on metal with a hydroxyl near it. A formation energy has the Fermi level at the conduction edge, counts O from ½O₂ and H from ½H₂ at rest, and has Kumagai and Oba's correction for a charge's images. A level (q/q′) is the Fermi level at which those charges tie. Levels are counted from the same method's conduction edge in the perfect cell, with its atoms at rest, so a negative one is in the gap and a positive one in the band. A site that has no such form, as one that traps nothing, has no value. From each method's conduction edge, 29 levels lay on average 0.57 eV higher in r²SCAN than in the RPA with G₀W₀'s edge, and 0.40 higher in HSE06 (19 and 14% of G₀W₀'s gap). DD-PBE0's and HISS's differed from the RPA's by 2 and 5% of it (root mean squares), though their gaps are 17% wider. In a larger sample r²SCAN's offset from the RPA was about 60% greater in Ga₂O₃ than in In-rich films, and HSE06's 35% (from seven and eight levels), so both probably understate a fall in levels with Ga. Shallow forms may ionise in a larger cell, and are commonest in films with little Ga. We found no measured thermodynamic level or formation energy of this defect in an amorphous film, so those and their trends with composition are unchecked. HSE06's gap of amorphous InGaZnO₄ is 21% under measured ones, and DD-PBE0's and HISS's are 8 to 9% over."], "members": [{"member": "cell 1, site 129 (In3Zn)", "note": "The bare vacancy is shallow in r²SCAN.", "r²SCAN": 0.34, "HSE06": 0.35, "DD-PBE0": 0.33, "HISS": 0.17, "HSE06, relaxed": 0.36}, {"member": "cell 2, site 141 (InZn3)", "r²SCAN": 0.02, "HSE06": 0.05, "DD-PBE0": 0.04, "HISS": -0.07, "HSE06, relaxed": 0.05}, {"member": "cell 3, site 77 (In2Zn2)", "note": "The bare vacancy is shallow in r²SCAN.", "r²SCAN": -0.02, "HSE06": 0.03, "DD-PBE0": 0.02, "HISS": -0.08, "HSE06, relaxed": 0.04}, {"member": "cell 4, site 100 (InZn3)", "note": "The bare vacancy is shallow in r²SCAN.", "r²SCAN": -0.09, "HSE06": -0.05, "DD-PBE0": -0.06, "HISS": -0.22, "HSE06, relaxed": -0.04}, {"member": "cell 5, site 138 (In3Zn)", "note": "The bare vacancy is shallow in r²SCAN.", "r²SCAN": 0.52, "HSE06": 0.58, "DD-PBE0": 0.57, "HISS": 0.49, "HSE06, relaxed": 0.58}, {"member": "cell 7, site 131 (InZn3)", "note": "The bare vacancy is shallow in r²SCAN.", "r²SCAN": 0.2, "HSE06": 0.21, "DD-PBE0": 0.2, "HISS": 0.08, "HSE06, relaxed": 0.21}], "agreement": {"margin": 0.05, "all methods": {"on_each_member's_sign": {"agree": 3, "disagree": 0, "too_close_to_tell": 3}, "on_each_pair's_order": {"agree": 14, "disagree": 0, "too_close_to_tell": 1}}, "HSE06 against r²SCAN": {"on_each_member's_sign": {"agree": 3, "disagree": 0, "too_close_to_tell": 3}, "on_each_pair's_order": {"agree": 14, "disagree": 0, "too_close_to_tell": 1}, "mean_difference": 0.0333, "mean_absolute_difference_as_percent_of_the_mean_size": 16.8, "mean_absolute_difference_in_changes_between_members_as_percent_of_their_mean_size": 8.8}, "DD-PBE0 against r²SCAN": {"on_each_member's_sign": {"agree": 4, "disagree": 0, "too_close_to_tell": 2}, "on_each_pair's_order": {"agree": 14, "disagree": 0, "too_close_to_tell": 1}, "mean_difference": 0.0217, "mean_absolute_difference_as_percent_of_the_mean_size": 12.6, "mean_absolute_difference_in_changes_between_members_as_percent_of_their_mean_size": 10.0}, "HISS against r²SCAN": {"on_each_member's_sign": {"agree": 4, "disagree": 0, "too_close_to_tell": 2}, "on_each_pair's_order": {"agree": 14, "disagree": 0, "too_close_to_tell": 1}, "mean_difference": -0.1, "mean_absolute_difference_as_percent_of_the_mean_size": 50.4, "mean_absolute_difference_in_changes_between_members_as_percent_of_their_mean_size": 21.8}, "HSE06, relaxed against r²SCAN": {"on_each_member's_sign": {"agree": 3, "disagree": 0, "too_close_to_tell": 3}, "on_each_pair's_order": {"agree": 14, "disagree": 0, "too_close_to_tell": 1}, "mean_difference": 0.0383, "mean_absolute_difference_as_percent_of_the_mean_size": 19.3, "mean_absolute_difference_in_changes_between_members_as_percent_of_their_mean_size": 9.0}}}, {"quantity": "the energy of filling the same site's vacancy from H₂, from charge +2 to 0, for each H and with electrons at the conduction edge, in eV", "methods_and_checks": ["Plane-wave PAW DFT, in periodic amorphous cells of about 72 metal atoms that a learned potential quenched and r²SCAN relaxed. r²SCAN found the structures, and the hybrids are single points there. DD-PBE0 has 1/ε∞ of exact exchange, and HISS is a double range-separated hybrid. \"HSE06, relaxed\" is no single point, but has each structure converged again in HSE06. At each charge DFT relaxed starting structures about the site, and for a full shell that stayed there a learned potential proposed more. The lowest form at the site was taken, which needn't be the lowest in the cell. Where hops were searched, it then settled, step by step, into any lower minimum that it reaches with its electrons kept, either over less than 0.2 eV or, if that minimum is no hop away, by a way no higher than its lowest hop. Values are for the settled form unless they say otherwise. At charge 0 only forms with both H on metals were searched, and others may lie lower. At +2, which was searched less widely, the pair is H₂, or one H on metal with a hydroxyl near it. A formation energy has the Fermi level at the conduction edge, counts O from ½O₂ and H from ½H₂ at rest, and has Kumagai and Oba's correction for a charge's images. A level (q/q′) is the Fermi level at which those charges tie. Levels are counted from the same method's conduction edge in the perfect cell, with its atoms at rest, so a negative one is in the gap and a positive one in the band. A site that has no such form, as one that traps nothing, has no value. From each method's conduction edge, 29 levels lay on average 0.57 eV higher in r²SCAN than in the RPA with G₀W₀'s edge, and 0.40 higher in HSE06 (19 and 14% of G₀W₀'s gap). DD-PBE0's and HISS's differed from the RPA's by 2 and 5% of it (root mean squares), though their gaps are 17% wider. In a larger sample r²SCAN's offset from the RPA was about 60% greater in Ga₂O₃ than in In-rich films, and HSE06's 35% (from seven and eight levels), so both probably understate a fall in levels with Ga. Shallow forms may ionise in a larger cell, and are commonest in films with little Ga. We found no measured thermodynamic level or formation energy of this defect in an amorphous film, so those and their trends with composition are unchecked. HSE06's gap of amorphous InGaZnO₄ is 21% under measured ones, and DD-PBE0's and HISS's are 8 to 9% over."], "members": [{"member": "cell 1, site 129 (In3Zn)", "r²SCAN": 0.98, "HSE06": 0.81, "DD-PBE0": 0.49, "HISS": 0.4, "HSE06, relaxed": 0.79}, {"member": "cell 2, site 141 (InZn3)", "r²SCAN": -0.22, "HSE06": -0.42, "DD-PBE0": -0.74, "HISS": -0.92}, {"member": "cell 3, site 77 (In2Zn2)", "r²SCAN": 0.24, "HSE06": 0.1, "DD-PBE0": -0.22, "HISS": -0.3, "HSE06, relaxed": 0.09}, {"member": "cell 4, site 100 (InZn3)", "r²SCAN": 0.32, "HSE06": 0.19, "DD-PBE0": -0.13, "HISS": -0.28, "HSE06, relaxed": 0.17}, {"member": "cell 5, site 138 (In3Zn)", "r²SCAN": 1.0, "HSE06": 0.84, "DD-PBE0": 0.52, "HISS": 0.44, "HSE06, relaxed": 0.83}, {"member": "cell 7, site 131 (InZn3)", "r²SCAN": 0.72, "HSE06": 0.53, "DD-PBE0": 0.21, "HISS": 0.11, "HSE06, relaxed": 0.51}], "agreement": {"margin": 0.05, "all methods": {"on_each_member's_sign": {"agree": 4, "disagree": 2}, "on_each_pair's_order": {"agree": 13, "disagree": 0, "too_close_to_tell": 2}}, "HSE06 against r²SCAN": {"on_each_member's_sign": {"agree": 6, "disagree": 0}, "on_each_pair's_order": {"agree": 14, "disagree": 0, "too_close_to_tell": 1}, "mean_difference": -0.165, "mean_absolute_difference_as_percent_of_the_mean_size": 28.4, "mean_absolute_difference_in_changes_between_members_as_percent_of_their_mean_size": 5.8}, "DD-PBE0 against r²SCAN": {"on_each_member's_sign": {"agree": 4, "disagree": 2}, "on_each_pair's_order": {"agree": 14, "disagree": 0, "too_close_to_tell": 1}, "mean_difference": -0.485, "mean_absolute_difference_as_percent_of_the_mean_size": 83.6, "mean_absolute_difference_in_changes_between_members_as_percent_of_their_mean_size": 5.8}, "HISS against r²SCAN": {"on_each_member's_sign": {"agree": 4, "disagree": 2}, "on_each_pair's_order": {"agree": 13, "disagree": 0, "too_close_to_tell": 2}, "mean_difference": -0.598, "mean_absolute_difference_as_percent_of_the_mean_size": 103.2, "mean_absolute_difference_in_changes_between_members_as_percent_of_their_mean_size": 11.1}, "HSE06, relaxed against r²SCAN": {"on_each_member's_sign": {"agree": 5, "disagree": 0}, "on_each_pair's_order": {"agree": 9, "disagree": 0, "too_close_to_tell": 1}, "mean_difference": -0.174, "mean_absolute_difference_as_percent_of_the_mean_size": 26.7, "mean_absolute_difference_in_changes_between_members_as_percent_of_their_mean_size": 7.3}}}, {"quantity": "the barrier of the lowest hop found at charge 0 (H moves among the metals), in eV", "methods_and_checks": ["Plane-wave PAW DFT, in periodic amorphous cells of about 72 metal atoms that a learned potential quenched and r²SCAN relaxed. r²SCAN found the structures, and the hybrids are single points there. DD-PBE0 has 1/ε∞ of exact exchange, and HISS is a double range-separated hybrid. \"HSE06, relaxed\" is no single point, but has each structure converged again in HSE06. At each charge DFT relaxed starting structures about the site, and for a full shell that stayed there a learned potential proposed more. The lowest form at the site was taken, which needn't be the lowest in the cell. Where hops were searched, it then settled, step by step, into any lower minimum that it reaches with its electrons kept, either over less than 0.2 eV or, if that minimum is no hop away, by a way no higher than its lowest hop. Values are for the settled form unless they say otherwise. At charge 0 only forms with both H on metals were searched, and others may lie lower. At +2, which was searched less widely, the pair is H₂, or one H on metal with a hydroxyl near it. A hop moves an O or H by over 1.5 Å to another site, or changes what an H is bonded to. It keeps any trapped electrons at every minimum and saddle on its way, and in r²SCAN has a barrier back of at least 0.15 eV. Its barrier is r²SCAN's highest saddle over the start, with no zero-point energy or correction for images. Where it has several, those within 0.1 eV of that one were tested too, and some lower ones, as where its prefactor is large. Its rate adds the waiting time over any of them that lengthens the wait by a quarter or more in some method. An untested one may still be the slowest. A rate is along that one way, and counts no time in any minimum but the start. A hop's end may fall further. A single hop may be undone, so these aren't the activation energies of diffusion. A hop is a site's lowest of its sort in r²SCAN, even where the defect would sooner ionise. A site has no value where none of that sort was converged, and may have none where its search suggests a lower one, so those that have one needn't be typical. Nor has it one in a method in which the hop is shallow, with a filled level at its start or a counted saddle over the conduction edge or within 0.3 eV of it. Against the RPA at the same structures, 36 barriers of defects with H were on average 12% lower in r²SCAN, and 7 to 8% in HSE06 and DD-PBE0, while HISS's scattered by 12%. For 24 of bare vacancies, the root mean square difference was 5% in HSE06 and DD-PBE0, 10% in r²SCAN and 14% in HISS. Converged again in cells eight times as large, in r²SCAN at the lower cutoff, 61 barriers moved by 0.10 eV (root mean square; 12% of their mean), and most where the defect rearranges the film widely. Nine more had saddles whose filled level lay over r²SCAN's conduction edge or within 0.3 eV of it, and at least four of those ionised. Even with their electrons kept at the defect, the nine fell by 25% on average (17% in HSE06 at those structures), and two by over 75%. We found no measured barrier or rate that is known to be this defect's, so these values are unchecked. Models of films' anneals and transistors' drift that were built on like calculations have missed their tests against measurements."], "members": [{"member": "cell 1, site 129 (In3Zn)", "r²SCAN": 0.63, "HSE06": 0.65, "DD-PBE0": 0.65, "HISS": 0.68, "HSE06, relaxed": 0.64}, {"member": "cell 3, site 77 (In2Zn2)", "r²SCAN": 0.63, "HSE06": 0.63, "DD-PBE0": 0.64, "HISS": 0.65, "HSE06, relaxed": 0.62}, {"member": "cell 4, site 100 (InZn3)", "r²SCAN": 1.05, "HSE06": 1.08, "DD-PBE0": 1.09, "HISS": 1.22}, {"member": "cell 5, site 138 (In3Zn)", "r²SCAN": 0.38, "HSE06": 0.36, "DD-PBE0": 0.35, "HISS": 0.36, "HSE06, relaxed": 0.36}, {"member": "cell 6, site 104 (Zn4)", "note": "Its defect led to a lower form of the cell.", "r²SCAN": 0.49, "HSE06": 0.43, "DD-PBE0": 0.43, "HISS": 0.35, "HSE06, relaxed": 0.43}, {"member": "cell 7, site 131 (InZn3)", "r²SCAN": 0.56, "HSE06": 0.47, "DD-PBE0": 0.47, "HISS": 0.39, "HSE06, relaxed": 0.48}], "agreement": {"margin": 0.05, "all methods": {"on_each_member's_sign": {"agree": 6, "disagree": 0}, "on_each_pair's_order": {"agree": 11, "disagree": 0, "too_close_to_tell": 4}}, "HSE06 against r²SCAN": {"on_each_member's_sign": {"agree": 6, "disagree": 0}, "on_each_pair's_order": {"agree": 13, "disagree": 0, "too_close_to_tell": 2}, "mean_difference": -0.02, "mean_absolute_difference_as_percent_of_the_mean_size": 5.9, "mean_absolute_difference_in_changes_between_members_as_percent_of_their_mean_size": 22.4}, "DD-PBE0 against r²SCAN": {"on_each_member's_sign": {"agree": 6, "disagree": 0}, "on_each_pair's_order": {"agree": 13, "disagree": 0, "too_close_to_tell": 2}, "mean_difference": -0.0183, "mean_absolute_difference_as_percent_of_the_mean_size": 6.7, "mean_absolute_difference_in_changes_between_members_as_percent_of_their_mean_size": 24.2}, "HISS against r²SCAN": {"on_each_member's_sign": {"agree": 6, "disagree": 0}, "on_each_pair's_order": {"agree": 11, "disagree": 0, "too_close_to_tell": 4}, "mean_difference": -0.015, "mean_absolute_difference_as_percent_of_the_mean_size": 15.2, "mean_absolute_difference_in_changes_between_members_as_percent_of_their_mean_size": 60.2}, "HSE06, relaxed against r²SCAN": {"on_each_member's_sign": {"agree": 5, "disagree": 0}, "on_each_pair's_order": {"agree": 8, "disagree": 0, "too_close_to_tell": 2}, "mean_difference": -0.032, "mean_absolute_difference_as_percent_of_the_mean_size": 6.7, "mean_absolute_difference_in_changes_between_members_as_percent_of_their_mean_size": 35.9}}}, {"quantity": "the barrier of the lowest hop found at charge 0 (from two H on metals to H₂), in eV", "methods_and_checks": ["Plane-wave PAW DFT, in periodic amorphous cells of about 72 metal atoms that a learned potential quenched and r²SCAN relaxed. r²SCAN found the structures, and the hybrids are single points there. DD-PBE0 has 1/ε∞ of exact exchange, and HISS is a double range-separated hybrid. \"HSE06, relaxed\" is no single point, but has each structure converged again in HSE06. At each charge DFT relaxed starting structures about the site, and for a full shell that stayed there a learned potential proposed more. The lowest form at the site was taken, which needn't be the lowest in the cell. Where hops were searched, it then settled, step by step, into any lower minimum that it reaches with its electrons kept, either over less than 0.2 eV or, if that minimum is no hop away, by a way no higher than its lowest hop. Values are for the settled form unless they say otherwise. At charge 0 only forms with both H on metals were searched, and others may lie lower. At +2, which was searched less widely, the pair is H₂, or one H on metal with a hydroxyl near it. A hop moves an O or H by over 1.5 Å to another site, or changes what an H is bonded to. It keeps any trapped electrons at every minimum and saddle on its way, and in r²SCAN has a barrier back of at least 0.15 eV. Its barrier is r²SCAN's highest saddle over the start, with no zero-point energy or correction for images. Where it has several, those within 0.1 eV of that one were tested too, and some lower ones, as where its prefactor is large. Its rate adds the waiting time over any of them that lengthens the wait by a quarter or more in some method. An untested one may still be the slowest. A rate is along that one way, and counts no time in any minimum but the start. A hop's end may fall further. A single hop may be undone, so these aren't the activation energies of diffusion. A hop is a site's lowest of its sort in r²SCAN, even where the defect would sooner ionise. A site has no value where none of that sort was converged, and may have none where its search suggests a lower one, so those that have one needn't be typical. Nor has it one in a method in which the hop is shallow, with a filled level at its start or a counted saddle over the conduction edge or within 0.3 eV of it. Against the RPA at the same structures, 36 barriers of defects with H were on average 12% lower in r²SCAN, and 7 to 8% in HSE06 and DD-PBE0, while HISS's scattered by 12%. For 24 of bare vacancies, the root mean square difference was 5% in HSE06 and DD-PBE0, 10% in r²SCAN and 14% in HISS. Converged again in cells eight times as large, in r²SCAN at the lower cutoff, 61 barriers moved by 0.10 eV (root mean square; 12% of their mean), and most where the defect rearranges the film widely. Nine more had saddles whose filled level lay over r²SCAN's conduction edge or within 0.3 eV of it, and at least four of those ionised. Even with their electrons kept at the defect, the nine fell by 25% on average (17% in HSE06 at those structures), and two by over 75%. We found no measured barrier or rate that is known to be this defect's, so these values are unchecked. Models of films' anneals and transistors' drift that were built on like calculations have missed their tests against measurements."], "members": [{"member": "cell 2, site 141 (InZn3)", "note": "In r²SCAN it would probably ionise first.", "HSE06": 1.46, "DD-PBE0": 1.48, "HISS": 1.68, "HSE06, relaxed": 1.46}, {"member": "cell 3, site 77 (In2Zn2)", "HSE06": 1.76, "DD-PBE0": 1.79, "HISS": 1.96, "HSE06, relaxed": 1.76}, {"member": "cell 4, site 100 (InZn3)", "HSE06": 1.42, "DD-PBE0": 1.45, "HISS": 1.68, "HSE06, relaxed": 1.41}, {"member": "cell 5, site 138 (In3Zn)", "HSE06": 0.67, "DD-PBE0": 0.67, "HISS": 0.67, "HSE06, relaxed": 0.67}, {"member": "cell 7, site 131 (InZn3)", "HSE06": 1.12, "DD-PBE0": 1.14, "HISS": 1.3, "HSE06, relaxed": 1.12}], "agreement": {"margin": 0.05, "all methods": {"on_each_member's_sign": {"agree": 5, "disagree": 0}, "on_each_pair's_order": {"agree": 9, "disagree": 0, "too_close_to_tell": 1}}, "DD-PBE0 against HSE06": {"on_each_member's_sign": {"agree": 5, "disagree": 0}, "on_each_pair's_order": {"agree": 9, "disagree": 0, "too_close_to_tell": 1}, "mean_difference": 0.02, "mean_absolute_difference_as_percent_of_the_mean_size": 1.6, "mean_absolute_difference_in_changes_between_members_as_percent_of_their_mean_size": 2.8}, "HISS against HSE06": {"on_each_member's_sign": {"agree": 5, "disagree": 0}, "on_each_pair's_order": {"agree": 9, "disagree": 0, "too_close_to_tell": 1}, "mean_difference": 0.172, "mean_absolute_difference_as_percent_of_the_mean_size": 13.4, "mean_absolute_difference_in_changes_between_members_as_percent_of_their_mean_size": 22.2}, "HSE06, relaxed against HSE06": {"on_each_member's_sign": {"agree": 5, "disagree": 0}, "on_each_pair's_order": {"agree": 9, "disagree": 0, "too_close_to_tell": 1}, "mean_difference": -0.002, "mean_absolute_difference_as_percent_of_the_mean_size": 0.2, "mean_absolute_difference_in_changes_between_members_as_percent_of_their_mean_size": 0.8}}}, {"quantity": "the barrier of the lowest hop found at charge 0 (from two H on metals to one H on metal and a hydroxyl), in eV", "methods_and_checks": ["Plane-wave PAW DFT, in periodic amorphous cells of about 72 metal atoms that a learned potential quenched and r²SCAN relaxed. r²SCAN found the structures, and the hybrids are single points there. DD-PBE0 has 1/ε∞ of exact exchange, and HISS is a double range-separated hybrid. \"HSE06, relaxed\" is no single point, but has each structure converged again in HSE06. At each charge DFT relaxed starting structures about the site, and for a full shell that stayed there a learned potential proposed more. The lowest form at the site was taken, which needn't be the lowest in the cell. Where hops were searched, it then settled, step by step, into any lower minimum that it reaches with its electrons kept, either over less than 0.2 eV or, if that minimum is no hop away, by a way no higher than its lowest hop. Values are for the settled form unless they say otherwise. At charge 0 only forms with both H on metals were searched, and others may lie lower. At +2, which was searched less widely, the pair is H₂, or one H on metal with a hydroxyl near it. A hop moves an O or H by over 1.5 Å to another site, or changes what an H is bonded to. It keeps any trapped electrons at every minimum and saddle on its way, and in r²SCAN has a barrier back of at least 0.15 eV. Its barrier is r²SCAN's highest saddle over the start, with no zero-point energy or correction for images. Where it has several, those within 0.1 eV of that one were tested too, and some lower ones, as where its prefactor is large. Its rate adds the waiting time over any of them that lengthens the wait by a quarter or more in some method. An untested one may still be the slowest. A rate is along that one way, and counts no time in any minimum but the start. A hop's end may fall further. A single hop may be undone, so these aren't the activation energies of diffusion. A hop is a site's lowest of its sort in r²SCAN, even where the defect would sooner ionise. A site has no value where none of that sort was converged, and may have none where its search suggests a lower one, so those that have one needn't be typical. Nor has it one in a method in which the hop is shallow, with a filled level at its start or a counted saddle over the conduction edge or within 0.3 eV of it. Against the RPA at the same structures, 36 barriers of defects with H were on average 12% lower in r²SCAN, and 7 to 8% in HSE06 and DD-PBE0, while HISS's scattered by 12%. For 24 of bare vacancies, the root mean square difference was 5% in HSE06 and DD-PBE0, 10% in r²SCAN and 14% in HISS. Converged again in cells eight times as large, in r²SCAN at the lower cutoff, 61 barriers moved by 0.10 eV (root mean square; 12% of their mean), and most where the defect rearranges the film widely. Nine more had saddles whose filled level lay over r²SCAN's conduction edge or within 0.3 eV of it, and at least four of those ionised. Even with their electrons kept at the defect, the nine fell by 25% on average (17% in HSE06 at those structures), and two by over 75%. We found no measured barrier or rate that is known to be this defect's, so these values are unchecked. Models of films' anneals and transistors' drift that were built on like calculations have missed their tests against measurements."], "members": [{"member": "cell 2, site 141 (InZn3)", "note": "In r²SCAN it would probably ionise first.", "HSE06": 1.64, "DD-PBE0": 1.66, "HISS": 1.92, "HSE06, relaxed": 1.65}, {"member": "cell 3, site 77 (In2Zn2)", "r²SCAN": 1.17, "HSE06": 1.24, "DD-PBE0": 1.25, "HISS": 1.41, "HSE06, relaxed": 1.24}, {"member": "cell 4, site 100 (InZn3)", "HSE06": 0.87, "DD-PBE0": 0.89, "HISS": 1.13, "HSE06, relaxed": 0.87}], "agreement": {"margin": 0.05, "all methods": {"on_each_member's_sign": {"agree": 3, "disagree": 0}, "on_each_pair's_order": {"agree": 3, "disagree": 0}}, "DD-PBE0 against HSE06": {"on_each_member's_sign": {"agree": 3, "disagree": 0}, "on_each_pair's_order": {"agree": 3, "disagree": 0}, "mean_difference": 0.0167, "mean_absolute_difference_as_percent_of_the_mean_size": 1.3, "mean_absolute_difference_in_changes_between_members_as_percent_of_their_mean_size": 1.3}, "HISS against HSE06": {"on_each_member's_sign": {"agree": 3, "disagree": 0}, "on_each_pair's_order": {"agree": 3, "disagree": 0}, "mean_difference": 0.237, "mean_absolute_difference_as_percent_of_the_mean_size": 18.9, "mean_absolute_difference_in_changes_between_members_as_percent_of_their_mean_size": 14.3}, "HSE06, relaxed against HSE06": {"on_each_member's_sign": {"agree": 3, "disagree": 0}, "on_each_pair's_order": {"agree": 3, "disagree": 0}, "mean_difference": 0.00333, "mean_absolute_difference_as_percent_of_the_mean_size": 0.3, "mean_absolute_difference_in_changes_between_members_as_percent_of_their_mean_size": 1.3}}}]}